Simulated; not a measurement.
{"formula": "Pb2CoWO6", "space_group": "C2/m", "property": "refractive index and optical absorption", "method": {"name": "r²SCAN+U by independent particles, moved to HSE06's gap, without excitons, local fields, phonons or spin–orbit coupling", "program": "dft", "known_error": "We have no test on magnets, and in our tests on 54 other crystals with direct gaps over 1.2 eV, it missed the refractive index measured below the gap by 3% on average."}, "notes": ["In a magnet one shift for all transitions is crude, and those within an ion's own shell, which colour many such crystals, are missing. If p, d or f levels of Pb and W form a band edge, spin–orbit coupling mixes them, which can brighten a weak or forbidden transition, though not one that parity forbids, and can shrink the spread between polarisations.", "The onsets share the error of HSE06's gap. In our tests on 44 magnetic insulators of 3d metals, HSE06 missed the measured gap, mostly an edge of absorption, by 0.7 eV on average, and was usually too wide.", "The remaining notes are on the crystal's structure and ground state.", "In our tests on oxides, the gap in r²SCAN with a U missed measured ones by 0.5 eV on average, and was about as often too wide as too narrow.", "r²SCAN+U can choose the wrong magnetic order, or give one to a crystal that really has none."], "values": {"refractive_index_at_long_wavelengths": 2.51, "electronic_permittivity": 6.3, "refractive_index_at_589_nm": 2.64, "refractive_index_at_589_nm_by_polarisation": {"along b": 2.62, "nearly perpendicular to the ab plane": 2.63, "at 3° from a": 2.68}, "birefringence_at_long_wavelengths": 0.045, "birefringence_at_589_nm": 0.058, "abbe_number": 15, "onset_of_direct_absorption_at_1_per_μm_eV": 3.47, "onset_above_band_gap_eV": 0.53, "onset_of_direct_absorption_at_10_per_μm_eV": 3.75, "direct_absorption_at_589_nm_per_μm": 0, "efficiency_of_an_ideal_solar_cell_0.5_μm_thick_by_direct_absorption_percent": 1.4}, "structure": {"cell": {"a": 9.746, "b": 5.647, "c": 5.71, "beta": 125.49}, "sites": [["Pb", "4i", 0.25, 0, 0.7391], ["Co", "2a", 0, 0, 0], ["W", "2d", 0, 0.5, 0.5], ["O", "4i", 0.2623, 0, 0.2042], ["O", "8j", 0.034, 0.2596, 0.2976]], "relaxed_in": "r²SCAN+U (U = 2.3 eV on Co and 3 eV on W)", "starting_structure": "a calculated one from the Materials Project"}, "ground_state": {"method": "r²SCAN+U", "program": "dft", "energy_above_hull_meV_per_atom": 19, "magnetic_order": "antiferromagnetic"}, "notes_on_the_results": {"notes": ["Every transition is moved up by 0.62 eV, which makes the least direct gap 3.13 eV, as in HSE06. The band gap in HSE06 is 2.94 eV, and without phonons nothing is absorbed between the two.", "The transition across r²SCAN+U's least direct gap is forbidden or nearly so: its Kane energy 2|p|²/m is under 0.01 eV. The first transition at that point whose mean Kane energy is 1 eV or more lies 1.35 eV higher.", "Direct absorption that is under 1 per μm, but can still matter in a thick piece, begins at the least direct gap of 3.13 eV.", "Some polarisation reaches 1 per μm at 3.44 eV, and at 3.53 eV all of them do, a spread of 0.09 eV. The first polarisation lies along b and the last nearly perpendicular to the ab plane, 90° apart.", "Up to 10 eV, the mean ε₂, smoothed, has peaks of 9.8 at 5.5 eV and 7.0 at 7.5 eV.", "Sunlight (AM1.5G) offers 2.2 mA/cm² above the band gap of 2.94 eV, of which a film 500 nm thick on a mirror, with no reflection at its front, absorbs 0.6 by direct transitions. With only the radiative loss of a perfect absorber with that gap, a film's efficiency would be 1.4%."]}, "run_times": {"this_property": ["HSE06 single point with band energies (20 atoms, 30 k-points, bands at 5 k-points, spin-polarised): 72 s on 16 vCPUs (AMD EPYC).", "r²SCAN+U single point with independent-particle optics, 2 runs (20 atoms, 192 k-points, spin-polarised): 78 s (1 k-point for the optics, 51 empty bands) and 20 min (77 empty bands) on 16 vCPUs (AMD EPYC).", "Together these used 6.0 vCPU-hours."]}}